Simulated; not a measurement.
{"formula": "Ag2In2Se3S", "space_group": "C2", "property": "lattice thermal conductivity", "of": {"temperature_K": 600}, "method": {"name": "the phonons' Boltzmann equation with three-phonon, four-phonon and isotope scattering, and wave-like tunnelling between branches, on forces from r²SCAN+rVV10", "program": "The DFT code, phono3py 4.13 and FourPhonon 1.3, with our own scripts for the force constants", "known_error": "In our tests near 300 K, some in PBEsol, crystals that were too anharmonic for this method or had imaginary modes came out at 0.3 to 4 times the measured value."}, "notes": ["Se and S are ordered here on sites with like surroundings, over which a real sample may mix them at random. The conductivity is the ordered model's. Scattering by disorder is left out, so the disordered alloy's may be several times lower, above all where it mixes unlike masses.", "An element's sites are numbered in the order in which the structure lists them.", "Wavevectors q are in the reciprocal axes of the conventional cell.", "The remaining notes are on the crystal's structure and ground state.", "r²SCAN+rVV10 puts Cu's and Ag's filled d levels too high, so such a compound's gap is typically 0.6 to 1.1 eV too narrow, and can close."], "caution": "Some of these results are doubtful; see the notes after them.", "structure": {"cell": {"a": 13.032, "b": 6.131, "c": 5.966, "beta": 117.44}, "sites": [["Ag", "4c", 0.1118, 0, 0.8065], ["In", "4c", 0.1266, 0.5084, 0.3721], ["Se", "2a", 0, 0.7637, 0], ["Se", "4c", 0.2403, 0.2386, 0.2365], ["S", "2b", 0, 0.292, 0.5]], "relaxed_in": "r²SCAN+rVV10", "starting_structure": "a calculated one, made by putting other elements into a structure from the Materials Project or the Crystallography Open Database and relaxing it with the learned potential PET-OMat"}, "values": {"conductivity_W_per_m_K": null}, "ground_state": {"method": "r²SCAN+rVV10", "program": "dft", "energy_above_hull_meV_per_atom": 2, "magnetic_order": "none"}, "notes_on_the_results": {"notes": ["The conductivity isn't settled, since in displacements as large as thermal motion's at 600 K the cubic forces are 33.4% of the harmonic ones, and we trust force constants of the lattice at rest only up to 30%. The fitted force constants give no imaginary phonon.", "Its phonons' widths are on average 22.4% of their frequencies, counting none as over 100%, where we trust this perturbation theory only up to 8%. Without four-phonon scattering, whose calculated rates are unsure once they are so high, the mean width would be 7.2%. The solution itself came to 0.28 W/(m K), as a mean over directions. That and the figures below may be far off, and count as no values. In our tests, crystals that were too anharmonic mostly came out at 0.4 to 0.9 times their measured conductivities, but CuI at 4 times. The force constants were fitted to the forces in 178 randomly displaced supercells, with Born charges found by perturbation theory with r²SCAN.", "By direction, the solution came to 0.30 W/(m K) along a, 0.29 along b and 0.25 along c.", "The heat capacity is 1.55 MJ/(m³ K). In displacements as large as classical thermal motion's, the cubic forces are 33% of the harmonic ones. The strongest bonds set that figure, which says little of a loosely held atom. Over all the modes, most of which carry little heat, the phonons' widths are on average 22.4% of their frequencies, and would be 7.2% without four-phonon scattering. Four-phonon collisions make 59% of the scattering of those that carry the heat.", "Half of the heat is carried by phonons below 46 cm⁻¹, and nine tenths below 173, in a spectrum that reaches 327 and whose widest gap runs from 231 to 292. Half is carried by free paths of over 0.62 nm, in modes that hold 4.5% of the heat capacity. Half is carried by phonons that are faster than 0.97 km/s, and half by those that live longer than 0.64 ps. These medians follow whichever modes still carry the heat, so more scattering can raise them.", "By frequency, in steps of 25 cm⁻¹ from zero, the shares of the heat are 26, 29, 21, 11, 2, 1, 1, 4 and 3%, with 2% above 225. By branch, counted from the lowest at each wavevector, the first 6 carry 14, 13, 6, 8, 7 and 8%, and the other 18 together 45%.", "These are the 8 modes with the largest shares of the heat on this mesh of 1,430 wavevectors, each with its number of equivalent wavevectors, its frequency, speed and lifetime, and their joint share: branch 1 at q = (2/13, 1/11, −1/13), ×4, 8 cm⁻¹, 1.3 km/s, 11 ps, 2.4%; branch 1 at q = (0, 1/11, 0), ×2, 8 cm⁻¹, 1.6 km/s, 12 ps, 2.2%; branch 2 at q = (1/5, 0, 0), ×2, 10 cm⁻¹, 1.7 km/s, 8.2 ps, 1.8%; branch 2 at q = (1/5, 1/11, 0), ×4, 14 cm⁻¹, 1.8 km/s, 2.7 ps, 1.0%; branch 1 at q = (2/13, 2/11, −1/13), ×4, 15 cm⁻¹, 1.6 km/s, 3.4 ps, 0.8%; branch 1 at q = (1/5, 2/11, 0), ×4, 14 cm⁻¹, 1.8 km/s, 2.7 ps, 0.8%; branch 2 at q = (3/65, 0, 1/13), ×2, 11 cm⁻¹, 1.9 km/s, 2.8 ps, 0.8%; branch 2 at q = (2/13, 0, −1/13), ×2, 9 cm⁻¹, 2.0 km/s, 2.7 ps, 0.7%. The modes nearest Γ also stand for the longer waves that the mesh misses, so their shares, and those of the lowest frequencies, depend on the mesh. The four-phonon rates are sampled at random, so the lifetime and share of a mode that is scattered mostly that way can be far off.", "It would be 88% higher without four-phonon scattering, the same with one isotope of each element, and the same by relaxation times, which treat every collision as resisting the flow. Tunnelling between modes gives 75% of it, or 0.21 W/(m K), which is left out of the shares of the heat above. In grains of 100 nm, whose walls scatter every phonon, it is 0.28 W/(m K), or 100% as much. Of the heat in those grains, tunnelling aside, half is carried below 47 cm⁻¹ and nine tenths below 174, and the lowest three branches carry 32%. With the bulk crystal's tunnelling, the conductivity within such a grain is 0.30 W/(m K) along a, 0.29 along b and 0.25 along c. Tunnelling isn't calculated again for the mean values without four-phonon scattering, with one isotope of each element and in grains, but is held at 0.21 W/(m K).", "By the fitted force constants, the lowest optical mode at Γ is 25 cm⁻¹, with 76% of its kinetic energy on Ag and 14% on Se; and the lowest mode of the waves that double the cell, at q = (1/2, 1/2, 0), is 21 cm⁻¹, with 62% of its kinetic energy on Ag, 22% on Se (14% on Se2) and 14% on In. Under 40 cm⁻¹ the fit can be off by tens of cm⁻¹, and can hide a weak instability.", "At 600 K its phonons are strongly damped. Heat then also shifts their frequencies, which is left out, and can change the value by a third or more.", "A separate calculation of its harmonic spectrum, by frozen waves, found no imaginary mode at its own wavevectors."]}, "run_times": {"this_property": ["Drawing of randomly displaced supercells: 1 s on 4 vCPUs (AMD EPYC).", "r²SCAN+rVV10 single point, 44 runs (24 atoms): from 17 s (9 k-points) to 40 s (12 k-points) on 4 vCPUs, summing to 20 min.", "r²SCAN+rVV10 single point, 138 runs: from 8 s (32 atoms, 2×2×2 k-mesh) to 25 s (40 atoms, 16 k-points) on 16 vCPUs (AMD EPYC), summing to 30 min.", "r²SCAN DFPT permittivity and Born charges with their ground state (8 atoms, 200 k-points, further k-points of its own for the field's response): 90 s on 16 vCPUs (AMD EPYC).", "phono3py and FourPhonon, phonon Boltzmann transport with three-phonon scattering and randomly sampled four-phonon processes, after a fit of force constants to given forces (8 atoms, 1,430 three-phonon q-points): 4.2 min on 16 vCPUs (AMD EPYC).", "Together these used 11 vCPU-hours."]}}